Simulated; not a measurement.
{"formula": "Na2SrCdF6", "space_group": "P2_1/c", "property": "relaxed structure and formation energy", "method": {"name": "r²SCAN", "program": "dft", "known_error": "On oxides and halides in our tests, it missed measured formation enthalpies by 0.07 eV per atom and volumes by 1% on average. Its competing phases and elements may have used any of our builds. Put on one zero, their energies agreed within 0.13 meV per atom in nine of ten, but about one magnetic run in fifty ended in another state."}, "notes": ["A learned potential took the relaxation's first steps, and DFT finished it. No distortion of lower symmetry was looked for, except any that an order of spins or orbitals brings, so the crystal may be unstable against one.", "The hull is built from a list of measured and predicted phases of these elements, in the same method. Most of those were relaxed by a learned potential and then loosely by DFT, which in a few left the potential's cell as it was.", "A label such as F1 counts that element's sites, in the structure's order.", "The formation energy is relative to bcc Na, fcc Sr (ferromagnetic in r²SCAN, unlike the real metal; the moments lower that metal by about 8 meV per Sr atom), hcp Cd and F₂ molecules.", "Our list of phases has no other structure of this formula, so none was compared.", "The gap of a halide in r²SCAN is typically 25 to 35% too narrow, by our tests."], "structure": {"cell": {"a": 5.861, "b": 6.118, "c": 10.173, "beta": 124.24}, "sites": [["Na", "4e", 0.2274, 0.0435, 0.7233], ["Sr", "2a", 0, 0, 0], ["Cd", "2d", 0.5, 0, 0.5], ["F", "4e", 0.1291, 0.1569, 0.4574], ["F", "4e", 0.2324, 0.6956, 0.4004], ["F", "4e", 0.4017, 0.1055, 0.2618]], "relaxed_in": "r²SCAN", "before_relaxation": {"source": "a calculated one from the Alexandria database", "space_group": "P2_1/c", "cell": {"a": 5.978, "b": 6.166, "c": 10.436, "beta": 124.35}, "sites": [["Na", "4e", 0.2399, 0.0396, 0.7317], ["Sr", "2a", 0, 0, 0], ["Cd", "2d", 0.5, 0, 0.5], ["F", "4e", 0.1229, 0.1582, 0.4495], ["F", "4e", 0.2486, 0.688, 0.4118], ["F", "4e", 0.3932, 0.0999, 0.2592]]}}, "values": {"formation_energy_eV_per_atom": -3.122, "energy_above_hull_meV_per_atom": 79, "cohesive_energy_eV_per_atom": 4.15, "band_gap_eV": 5.42, "gap_is_direct": false, "least_direct_gap_eV": 5.57, "density_g_per_cm3": 3.97, "volume_Å3_per_atom": 15.08, "magnetic_order": "none", "dimensions_of_bonding": 3, "is_polar": false, "nearest_neighbours_Å": {"Cd–F": 2.19, "Na–F": 2.22, "Sr–F": 2.35}, "neighbours": {"Na": "6 F at 2.22 to 2.75 Å [1 more F at 3.30 Å]", "Sr": "6 F (2 at 2.35, 2 at 2.42 and 2 at 2.45 Å) [SrF₆ octahedron, angles 76 to 104°]", "Cd": "6 F (2 at 2.19, 2 at 2.25 and 2 at 2.27 Å) [CdF₆ octahedron, angles 85 to 95°]", "F1": "1 Cd at 2.19 Å, 2 Na at 2.22 and 2.52 Å and 1 Sr at 2.35 Å", "F2": "1 Cd at 2.27 Å, 2 Na at 2.31 and 2.75 Å and 1 Sr at 2.42 Å", "F3": "1 Cd at 2.25 Å, 2 Na at 2.28 and 2.31 Å and 1 Sr at 2.45 Å"}, "shortest_distances_of_other_pairs_Å": {"Na–Sr": 3.37, "Na–Cd": 3.44, "Na–Na": 3.79}, "lowest_mixture_of_other_formulas": [{"formula": "NaF", "space_group": "Fm-3m", "share_of_atoms": 0.4, "formation_energy_eV_per_atom": -2.951, "structure_is_from": "the Materials Project"}, {"formula": "CdF2", "space_group": "Fm-3m", "share_of_atoms": 0.3, "formation_energy_eV_per_atom": -2.495, "structure_is_from": "the Materials Project"}, {"formula": "SrF2", "space_group": "Fm-3m", "share_of_atoms": 0.3, "formation_energy_eV_per_atom": -4.24, "structure_is_from": "the Materials Project"}], "energy_above_that_mixture_meV_per_atom": 79}, "notes_on_the_results": {"notes": ["Through its 6 F, Na shares a face with 1 Sr, edges with 1 Na and 2 Cd, and corners with 4 Na (Na–F–Na 116 to 134°), 3 Sr and 2 Cd. Through its 6 F, Sr shares faces with 2 Na, and corners with 6 Na and 6 Cd. Through its 6 F, Cd shares edges with 4 Na, and corners with 4 Na and 6 Sr.", "No moments survive from a start with parallel spins.", "The band gap is indirect, from the zone-boundary point k = (0, 0.5, 0.5) to Γ. The least direct gap lies at Γ. Here k is in the reciprocal axes of the conventional cell."]}, "run_times": {"relaxation_and_ground_state": ["The learned potential PET-MAD, first guess at the structure, which DFT may not use (20 atoms): 11 s on 4 vCPUs (AMD EPYC).", "r²SCAN single point (20 atoms, 36 k-points, spin-polarised): 20 s on 4 vCPUs (Intel Xeon).", "r²SCAN single point (20 atoms, 126 k-points): 17 s on 16 vCPUs (Intel Xeon).", "r²SCAN relaxation (20 atoms, 36 k-points, 5 steps): 6 s on 16 vCPUs (Intel Xeon).", "r²SCAN single point with band energies, 3 runs (20 atoms, 36 k-points): from 6 s (bands at 30 k-points) to 16 s (bands at 96 k-points) on 16 vCPUs (Intel Xeon), summing to 31 s.", "Together these used 16 vCPU-minutes."]}}